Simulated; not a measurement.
{"formula": "Co3Sn7", "space_group": "Im-3m", "property": "orbital make-up of the electronic states", "method": {"name": "r²SCAN, with Löwdin's projections of the states", "program": "our DFT code", "known_error": "In our tests on 61 crystals, our DFT code and VASP agreed within 0.05 eV on a centre and 1 point on a share nine times in ten, but another choice of orbitals often changes a share by 10 to 60% of itself, and typically moves a centre by 0.1 eV, or by 0.3 for an early metal's d and 0.7 for a metal's p."}, "notes": ["Our DFT code projects the states on free atoms' orbitals, made orthogonal by Löwdin's method, and our own script averages over energy, so counts and shares are approximate.", "A shell's centre is the mean energy of the middle 80% of its filled states, over all its element's atoms, and its marks are the means around their 10% and 90% points. Its count includes its share of the bonds, so a formally empty shell has one too.", "Energies are from the Fermi level, and states are counted down to −12 eV, or −17 for Sn 5s and Sn 5p. A shell may have gaps between its marks, so its centre is a mean and needn't be a level. Weight in a distant band can pull a mark far out, and the centre too.", "Densities of states are of both spins, and are converged to about 5%, except beside narrow peaks and in dips. Those at the Fermi level are averaged over about 0.1 eV, so beside a steep edge they take in its tail.", "The rest of the states lies in shells that aren't named, such as most elements' outer s, or in no orbital, as between the atoms. Most metals' empty p shells aren't projected on, so their neighbours' counts and shares take in part of that weight.", "These states are calculated without spin–orbit coupling, which would split Sn 5p.", "The remaining notes are on the crystal's structure and ground state.", "r²SCAN puts the magnetic metals Cr, Fe and Co too low in energy beside many of their compounds, so one that has been made can seem unstable, most of all where that element is among its competing phases. r²SCAN puts grey tin, the reference for Sn, about 0.1 eV per atom too far below white tin, the metal (against the real difference in Mehl et al., arXiv:2010.07168). So a metal's formation energy can be about 0.1 eV too high for each Sn atom, as our fit to measured intermetallics also finds, with a wide scatter. That changes its energy above the hull only where elemental Sn is a competing phase."], "values": {"filled_shells": {"Co 3d": {"electrons_per_atom": 8.1, "centre_eV": -1.84, "lower_mark_eV": -3.4, "upper_mark_eV": -1.1}, "Sn 5s": {"electrons_per_atom": 1.5, "centre_eV": -7.55, "lower_mark_eV": -10.9, "upper_mark_eV": -2.8}, "Sn 5p": {"electrons_per_atom": 2.6, "centre_eV": -3.98, "lower_mark_eV": -9.0, "upper_mark_eV": -1.0}}, "states_at_the_fermi_level_per_eV_per_atom": 0.32, "mean_states_per_eV_per_atom_in_ranges_from_the_fermi_level": {"−1.5 to 0 eV": 0.77, "−0.3 to 0 eV": 0.39, "0 to 0.3 eV": 0.49, "0 to 1.5 eV": 0.51}, "shares_at_the_fermi_level_percent": {"Co 3d": 43, "Sn 5p": 41, "Sn 5s": 12, "the rest": 4}, "states_at_the_fermi_level_per_eV_per_atom_of_its_element": {"Co 3d": 0.45, "Sn 5s": 0.056, "Sn 5p": 0.18}}, "structure": {"cell": {"a": 9.167}, "sites": [["Co", "12e", 0.3466, 0, 0], ["Sn", "12d", 0.25, 0, 0.5], ["Sn", "16f", 0.1627, 0.1627, 0.1627]], "relaxed_in": "r²SCAN", "starting_structure": "a calculated one from the Alexandria database"}, "ground_state": {"method": "r²SCAN", "program": "our DFT code", "energy_above_hull_meV_per_atom": 123, "magnetic_order": "none"}, "notes_on_the_results": {"notes": ["Within 1.5 eV of the Fermi level the density of states, per eV and atom and averaged over about 0.1 eV, is highest (1.91) at −1.30 eV. It stays above half of that from −2.33 to −1.02 eV, which reaches beyond those 1.5 eV. Within 1.5 eV of the Fermi level it is lowest (0.30) at −0.65 eV."]}, "run_times": {"this_property": ["Our DFT code, r²SCAN single point with density of states (20 atoms, 6×6×6 k-mesh, 10×10×10 k-mesh for the density of states): 26 s on 16 vCPUs (AMD EPYC)."]}}